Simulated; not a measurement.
{"series": "As on Al's site in different crystals, at a charge of 0, as a scatterer of heat", "what_changes": "the host, in order of its own conductivity", "about": "These values are gathered from the members' own records, and the series may have further members that aren't given here. A pair of members is compared in the methods that have both. The methods disagree on it if two put it in opposite orders, each by more than any stated margin, and it's otherwise too close to tell if one is within that margin. Signs are counted likewise. A percentage is null where the mean size is within the margin. Agreement between methods doesn't show that they're right.", "quantities": [{"quantity": "the thermal resistivity that 1e20 defects per cm³ add at 300 K, in m K/kW", "methods_and_checks": ["Each value is from VASP's force constants in that method, our T-matrix for one defect, and phono3py's Boltzmann equation, with our own sum over the three lowest branches. HSE06 and PBEsol take part of their force constants from r²SCAN, so the three aren't independent. Scattering by free carriers is left out, and for dopants that give them the measured added resistivity is typically four times r²SCAN's. For other impurities r²SCAN's is typically off by a factor of 1.6, either way. Both missed our pass mark of 1.5. Defects nearly always lower the conductivity, so the tally of signs says little here."], "members": [{"member": "Al2O3", "r²SCAN": 8.64, "HSE06": 8.97, "PBEsol": 8.42}, {"member": "AlSb", "r²SCAN": 31.6, "PBEsol": 34.4}, {"member": "AlP", "r²SCAN": 16.7, "HSE06": 17.4, "PBEsol": 16.8}, {"member": "AlN", "r²SCAN": 5.87, "HSE06": 5.92, "PBEsol": 6.59}], "agreement": {"all methods": {"on_each_member's_sign": {"agree": 4, "disagree": 0}, "on_each_pair's_order": {"agree": 6, "disagree": 0}}, "PBEsol against r²SCAN": {"on_each_member's_sign": {"agree": 4, "disagree": 0}, "on_each_pair's_order": {"agree": 6, "disagree": 0}, "mean_difference": 0.85, "mean_absolute_difference_as_percent_of_the_mean_size": 6.1, "mean_absolute_difference_in_changes_between_members_as_percent_of_their_mean_size": 11.4}, "HSE06 against r²SCAN": {"on_each_member's_sign": {"agree": 3, "disagree": 0}, "on_each_pair's_order": {"agree": 3, "disagree": 0}, "mean_difference": 0.36, "mean_absolute_difference_as_percent_of_the_mean_size": 3.5, "mean_absolute_difference_in_changes_between_members_as_percent_of_their_mean_size": 6.0}}}, {"quantity": "the fall in the conductivity, as a mean over directions, at 300 K with 1e20 defects per cm³, in per cent", "methods_and_checks": ["Each value is from VASP's force constants in that method, our T-matrix for one defect, and phono3py's Boltzmann equation, with our own sum over the three lowest branches. HSE06 and PBEsol take part of their force constants from r²SCAN, so the three aren't independent. Scattering by free carriers is left out, and for dopants that give them the measured added resistivity is typically four times r²SCAN's. For other impurities r²SCAN's is typically off by a factor of 1.6, either way. Both missed our pass mark of 1.5. Defects nearly always lower the conductivity, so the tally of signs says little here."], "members": [{"member": "Al2O3", "r²SCAN": 25.1, "HSE06": 24.8, "PBEsol": 23.2}, {"member": "AlSb", "r²SCAN": 66.4, "PBEsol": 58.3}, {"member": "AlP", "r²SCAN": 64.1, "HSE06": 65.1, "PBEsol": 58.6}, {"member": "AlN", "r²SCAN": 66.6, "HSE06": 66.4, "PBEsol": 67.0}], "agreement": {"margin": 1.0, "all methods": {"on_each_member's_sign": {"agree": 4, "disagree": 0}, "on_each_pair's_order": {"agree": 4, "disagree": 0, "too_close_to_tell": 2}}, "PBEsol against r²SCAN": {"on_each_member's_sign": {"agree": 4, "disagree": 0}, "on_each_pair's_order": {"agree": 4, "disagree": 0, "too_close_to_tell": 2}, "mean_difference": -3.77, "mean_absolute_difference_as_percent_of_the_mean_size": 7.2, "mean_absolute_difference_in_changes_between_members_as_percent_of_their_mean_size": 22.9}, "HSE06 against r²SCAN": {"on_each_member's_sign": {"agree": 3, "disagree": 0}, "on_each_pair's_order": {"agree": 3, "disagree": 0}, "mean_difference": 0.167, "mean_absolute_difference_as_percent_of_the_mean_size": 1.0, "mean_absolute_difference_in_changes_between_members_as_percent_of_their_mean_size": 3.1}}}, {"quantity": "the guest's mean stiffness against being moved alone, as a change in per cent from that of the atom that it replaces", "methods_and_checks": ["Each value is from VASP's force constants in that method, our T-matrix for one defect, and phono3py's Boltzmann equation, with our own sum over the three lowest branches. HSE06 and PBEsol take part of their force constants from r²SCAN, so the three aren't independent. Scattering by free carriers is left out, and for dopants that give them the measured added resistivity is typically four times r²SCAN's. For other impurities r²SCAN's is typically off by a factor of 1.6, either way. Both missed our pass mark of 1.5."], "members": [{"member": "Al2O3", "r²SCAN": -19.0, "HSE06": -17.0, "PBEsol": -13.0}, {"member": "AlSb", "r²SCAN": -15.0, "PBEsol": -11.0}, {"member": "AlP", "r²SCAN": -22.0, "HSE06": -16.0, "PBEsol": -17.0}, {"member": "AlN", "r²SCAN": -20.0, "HSE06": -13.0, "PBEsol": -22.0}], "agreement": {"margin": 2.0, "all methods": {"on_each_member's_sign": {"agree": 4, "disagree": 0}, "on_each_pair's_order": {"agree": 2, "disagree": 2, "too_close_to_tell": 2}}, "PBEsol against r²SCAN": {"on_each_member's_sign": {"agree": 4, "disagree": 0}, "on_each_pair's_order": {"agree": 3, "disagree": 0, "too_close_to_tell": 3}, "mean_difference": 3.25, "mean_absolute_difference_as_percent_of_the_mean_size": 22.4, "mean_absolute_difference_in_changes_between_members_as_percent_of_their_mean_size": 113.6}, "HSE06 against r²SCAN": {"on_each_member's_sign": {"agree": 3, "disagree": 0}, "on_each_pair's_order": {"agree": 0, "disagree": 0, "too_close_to_tell": 3}, "mean_difference": 5.0, "mean_absolute_difference_as_percent_of_the_mean_size": 24.6, "mean_absolute_difference_in_changes_between_members_as_percent_of_their_mean_size": null}}}]}